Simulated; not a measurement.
{"formula": "Mg3BiN", "space_group": "Pm-3m", "property": "point defect", "of": {"defect": "interstitial Mg"}, "method": {"name": "HSE06 supercell at one k-point, with the atoms held where r²SCAN left them after a search in PBEsol, and corrected for its size", "program": "VASP 6.6.1, with our DFT code for the band gap and the permittivities, and pydefect 0.10.1 for the correction"}, "notes": ["Charges from +2 to 0 were calculated, in a supercell of 50 atoms whose images lie 9.8 Å apart. There, at one mean-value k-point, away from Γ, VASP relaxed seven defect structures with PBEsol, and then, with r²SCAN, the best at each charge that the defect held. A relaxation stops, often at its first step in the second functional, once it is predicted to gain under 4 meV more in the first or 8 meV in the second, and that gain is counted. One that runs out of steps may have up to 50 meV left. The size correction (after Kumagai and Oba) uses a static permittivity of 27.", "Only its likeliest places were calculated, so a lower one may have been missed. Only the nearest neighbours are listed, so longer bonds may be left out.", "A shallow level's depth isn't the hybrid's own, since the model takes its mass and permittivity from the study in r²SCAN.", "The remaining notes are on the crystal's structure and ground state.", "Without spin–orbit coupling, the gap in r²SCAN of a compound of Pb, Bi or Po can be far wider than the real one, as it is in PbTe and Bi₂Te₃.", "With spin–orbit coupling a gap in r²SCAN is usually too narrow, so it needn't be nearer the real one than the gap without."], "caution": "Some of these results are doubtful; see the notes after them.", "values": {"host_band_gap_eV": 1.26, "stable_charges": [2, 1, 0], "further_charges_may_be_stable": true, "transition_levels": [{"charges": "+2/+1", "above_valence_band_eV": 1.25, "below_conduction_band_eV": 0.02, "kind": "shallow donor"}, {"charges": "+1/0", "above_valence_band_eV": 1.26, "below_conduction_band_eV": 0.0, "kind": "shallow donor"}]}, "structure": {"cell": {"a": 4.396}, "sites": [["Mg", "3c", 0, 0.5, 0.5], ["Bi", "1a", 0, 0, 0], ["N", "1b", 0.5, 0.5, 0.5]], "relaxed_in": "r²SCAN", "starting_structure": "a calculated one from the Open Quantum Materials Database"}, "ground_state": {"method": "r²SCAN", "program": "our DFT code", "energy_above_hull_meV_per_atom": 0, "magnetic_order": "none"}, "notes_on_the_results": {"notes": ["VASP then ran HSE06 on two of the defect's structures and on the perfect cell, with the atoms held. Those are the states that were stable in r²SCAN or might become so, and the hybrid hasn't tested any other charge. The valence-band top is the perfect cell's highest level, moved by r²SCAN's step from its k-point to the true top, and the gap of 1.3 eV is HSE06's by our DFT code. These values leave out spin–orbit coupling, which narrows the ground state's gap by 0.41 eV.", "As the Fermi level rises through the gap, the defect's charge goes from +2 to +1, then 0. (+2/+1) is shallow: no deeper state of its electron was found, and a hydrogen-like model with a calculated band mass of 0.23 free-electron masses binds it by roughly 0.017 eV. (+1/0) is shallow: no deeper state of its electron was found, and a hydrogen-like model with a calculated band mass of 0.23 free-electron masses binds it by under 0.01 eV. No negative state was found to be stable in the gap.", "Counting from the valence-band top, the study from r²SCAN's energies, in the same gap, has (+2/+1) shallow, about 0.017 eV from the conduction-band bottom by a hydrogen-like model; (+1/0) shallow, under 0.01 eV from the conduction-band bottom by a hydrogen-like model.", "At a charge of +2, it has 2 N at 2.16 Å, 1 Mg at 2.29 Å and 2 Bi at 2.64 Å, and one Mg atom has moved 1.1 Å away from it.", "No run was made at a negative charge, since the search stops where PBEsol shows no level of the defect's own for more electrons, so such a state isn't ruled out."], "on_the_method": {"known_error": "This sort of defect wasn't checked systematically, but donors' levels deeper than 0.1 eV were 0.3 eV from measured ones on average, and anion vacancies' 0.5 eV."}}, "run_times": {"this_property": ["Our DFT code, r²SCAN single point (5 atoms, 108 k-points): 5 s on 4 vCPUs (AMD EPYC).", "Our DFT code, HSE06 single point with band energies (5 atoms, 256 k-points, bands at 3 k-points): 24 s on 16 vCPUs (Intel Xeon).", "Our DFT code, r²SCAN single point with band energies (5 atoms, 256 k-points, bands at 4 k-points): 8 s on 4 vCPUs (Intel Xeon).", "Our DFT code, r²SCAN DFPT Γ-point phonons, permittivity and Born charges with their ground state (5 atoms, 256 k-points, 2,048-point k-mesh for the density and further k-points of its own for the field's response): 2.0 min on 4 vCPUs (Intel Xeon).", "pydefect, finite-size charge corrections, 9 runs: 1 to 2 s each on 4 vCPUs, summing to 16 s.", "Its runs, timed or not, include those on the perfect crystal, and the semilocal search for the defect's structures."]}}